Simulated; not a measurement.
{"molecule": "Ta(NEtMe)2", "what": "The cross section and rate for the ionisation of bis(ethylmethylamido)tantalum by electrons, with its polarisability, in the gas", "formula": "C6H16N2Ta", "ligands": {"NEtMe": "ethylmethylamido"}, "about": "Each species is calculated as one molecule in vacuum, in its lowest form found. Molecules are chosen to fill series, and some have never been made.", "series": ["The ions of M(NEtMe)2, in the gas", "The ions of TaX2, in the gas", "The ions of Ta(NEtMe)ₙ, in the gas"], "method": {"structure": "The lowest form found of the neutral, a doublet, from starts that the learned potential OrbMol-v2 proposed. It was relaxed in ωB97X-D3(BJ), in PySCF.", "cross_section": "The binary-encounter-Bethe (BEB) model of Kim and Rudd (Phys. Rev. A 50, 3954), a formula with no fitted constant, on the binding and kinetic energies of Hartree–Fock orbitals from PySCF 2.15.1. Those are in def2-TZVP. The level with the largest share (73%) of the orbital that ωB97X-D3(BJ)'s ion lacks is moved to ωB97M-V's vertical ionisation energy, as is any that lies above that, and the others keep Hartree–Fock's energies, which are often too deep. The rates depend strongly on those levels, so they're rougher than the peak. It's the total over all the ions that a collision gives, but leaves out excitation followed by autoionisation. Orbitals of like energies are listed together. Atoms beyond Ne have that basis uncontracted, and SBKJC core potentials, after Huo and Kim (Chem. Phys. Lett. 319, 576). Ionisation from those cores is left out.", "on_G₀W₀'s_levels": "The same sum, on ωB97X-D3(BJ)'s orbitals in that basis, with their binding energies from PySCF's G₀W₀ (density-fitted, by analytic continuation), and with no level moved. Each estimates a band of the photoelectron spectrum, without spin–orbit coupling, though beyond about 20 eV a real band often breaks up into satellites. Levels that DFT puts deeper than 40 eV only keep DFT's energies, and are marked so. A level's make-up is Löwdin's, in the free atoms' orbitals. Each spin has levels of its own, which only roughly stand for the ion's multiplets.", "dipole_and_polarisability": "ωB97M-V without its VV10 term, in PySCF, with all electrons in x2c-TZVPPall and diffuse functions. The polarisability is the electronic part alone, from the dipole in small static fields."}, "checks_against_measurements": ["On 1 measured peak cross section of a transition metal's compound, BEB on Hartree–Fock's levels is off by 0.30 Å² (2.0%), but that is too few to judge. BEB on G₀W₀'s levels is off by 9.7%.", "The rates, and the cross sections away from the peak, aren't checked.", "On 23 measured first photoelectron bands of transition metals' compounds (mostly closed shells), G₀W₀ is off by a mean of 0.25 eV (2.6%) and at most 0.7 eV, which passes the limit of 5% that was set beforehand. Their deeper levels aren't checked.", "On 16 measured polarisabilities (of hydrides, halides, three metallocenes and OsO4), ωB97M-V is off by a mean of 0.31 Å³ (3.6%), which passes the limit of 6% that was set beforehand, as do its trends. It had no case like this one, so this counts as unchecked."], "vertical_ionisation_energy_eV": {"ωB97M-V": 5.82, "PBE0-D3(BJ)": 5.52, "r²SCAN-D4": 5.47, "B2GP-PLYP-D3(BJ)": 5.65}, "Hartree–Fock_orbitals_[binding_eV,kinetic_eV,electrons]": [[6.2, 21.1, 1, "moved to the ionisation energy"], [7.1, 23.3, 1], [7.7, 39.9, 1], [9.3, 39.6, 1], [9.5, 40.6, 1], [9.9, 38.9, 2], [12.5, 41.5, 4], [13.5, 30.1, 4], [13.7, 37.0, 2], [14.1, 31.1, 2], [14.4, 30.6, 2], [14.9, 28.4, 2], [15.3, 31.5, 2], [15.7, 26.4, 2], [16.1, 31.0, 2], [16.6, 30.7, 2], [17.1, 30.2, 4], [17.4, 24.9, 2], [17.7, 28.0, 2], [21.7, 37.6, 4], [24.5, 37.8, 4], [27.5, 37.1, 4], [32.2, 46.7, 4], [47.0, 46.9, 2], [48.6, 45.8, 3], [49.4, 45.5, 1], [86.9, 35.8, 2], [306.0, 436.0, 12], [422.6, 601.9, 4]], "BEB_cross_section_Å²": {"8 eV": 0.879, "10 eV": 2.07, "12 eV": 3.48, "15 eV": 5.89, "20 eV": 11.2, "30 eV": 19.0, "50 eV": 25.2, "70 eV": 26.4, "100 eV": 25.5, "200 eV": 20.1, "500 eV": 11.7, "1000 eV": 7.09}, "its_peak": {"eV": 72, "Å²": 26.4}, "BEB_rate_coefficient_for_Maxwellian_electrons_m³_per_s": {"kT = 2 eV": {"value": 2.5e-15, "with_the_methods'_highest_and_lowest_ionisation_energies": [2.5e-15, 2.9e-15]}, "kT = 3 eV": {"value": 1.1e-14, "with_the_methods'_highest_and_lowest_ionisation_energies": [1.1e-14, 1.3e-14]}, "kT = 5 eV": {"value": 5e-14, "with_the_methods'_highest_and_lowest_ionisation_energies": [5e-14, 5.2e-14]}, "kT = 10 eV": {"value": 2.1e-13, "with_the_methods'_highest_and_lowest_ionisation_energies": [2.1e-13, 2.1e-13]}}, "on_G₀W₀'s_levels": {"G₀W₀_levels_[binding_eV,kinetic_eV,electrons,make-up]": [[5.5, 20.8, 1, "55% Ta 6s, 39% Ta 5d"], [5.9, 36.2, 1, "92% Ta 5d"], [6.2, 24.4, 1, "48% Ta 6s, 45% Ta 5d"], [8.4, 41.2, 2, "70% N 2p"], [9.0, 39.8, 2, "54% N 2p, 21% Ta 5d"], [11.3, 42.9, 4, "37% N 2p, 27% C 2p"], [12.7, 30.6, 4, "51% C 2p, 42% H 1s"], [12.7, 37.6, 2, "61% C 2p, 22% H 1s"], [13.3, 31.6, 4, "56% C 2p, 34% H 1s"], [14.1, 30.4, 4, "58% C 2p, 31% H 1s"], [14.7, 26.9, 2, "60% C 2p, 33% H 1s"], [14.8, 31.8, 2, "55% C 2p, 20% H 1s"], [15.3, 30.9, 2, "54% C 2p, 21% H 1s"], [15.7, 31.3, 4, "52% C 2p, 22% N 2p"], [15.9, 25.4, 2, "57% C 2p, 24% H 1s"], [16.2, 28.2, 2, "51% C 2p, 23% H 1s"], [19.3, 38.5, 4, "30% H 1s, 26% C 2p"], [21.6, 38.9, 4, "38% C 2s, 31% H 1s"], [24.0, 38.2, 4, "52% C 2s, 26% H 1s"], [27.3, 47.3, 4, "40% N 2s, 29% C 2s"], [43.6, 46.4, 4, "98% Ta 5p", "DFT's"], [44.2, 45.9, 2, "97% Ta 5p", "DFT's"], [78.2, 36.4, 2, "97% Ta 5s", "DFT's"], [280.0, 435.5, 12, "99% C 1s", "DFT's"], [391.8, 601.4, 4, "100% N 1s", "DFT's"]], "BEB_cross_section_Å²": {"8 eV": 1.75, "10 eV": 3.54, "12 eV": 5.33, "15 eV": 8.62, "20 eV": 15.1, "30 eV": 23.8, "50 eV": 30.1, "70 eV": 31.0, "100 eV": 29.6, "200 eV": 22.9, "500 eV": 13.2, "1000 eV": 7.96}, "its_peak": {"eV": 66, "Å²": 31.0}, "BEB_rate_coefficient_for_Maxwellian_electrons_m³_per_s": {"kT = 2 eV": 4.3e-15, "kT = 3 eV": 1.8e-14, "kT = 5 eV": 7e-14, "kT = 10 eV": 2.7e-13}, "agreement": "Its first level, at 5.55 eV, is 4% below ωB97M-V's vertical ionisation energy without its spin–orbit shift. Its peak is 17% above that on Hartree–Fock's levels, and its rate at kT = 3 eV is 56% above theirs."}, "in_ωB97M-V": {"dipole_moment_D": 0.69, "mean_polarisability_Å³": 24.5}, "atoms_in_ωB97X-D3(BJ)_Å": "Ta 0.000 0.000 0.000; C 1.843 2.882 -0.700; C 2.555 1.584 -1.048; N 1.750 0.423 -0.736; C 2.383 -0.853 -1.040; H 0.899 2.972 -1.260; H 1.608 2.921 0.376; H 2.475 3.749 -0.946; H 2.813 1.574 -2.125; H 3.515 1.523 -0.498; H 3.312 -1.004 -0.460; H 2.607 -0.959 -2.116; H 1.704 -1.693 -0.774; C -3.793 0.167 0.355; C -2.478 0.136 1.131; N -1.470 1.085 0.665; C -1.778 2.484 0.845; H -4.483 -0.607 0.730; H -3.613 -0.012 -0.716; H -4.296 1.141 0.458; H -2.657 0.275 2.214; H -2.047 -0.891 1.044; H -2.010 2.707 1.903; H -0.911 3.091 0.550; H -2.639 2.804 0.232", "run_times": ["ωB97X-D3(BJ) relaxations of a neutral species, with its vibrations, and its single points in four functionals and with spin–orbit coupling, and its ions at that structure, its Hartree–Fock orbitals and its dipole in small fields, in PySCF (25 atoms): 3,301 s on 16 vCPUs (Intel Xeon).", "ωB97X-D3(BJ) single points of a neutral and its cation, with the neutral's Hartree–Fock orbitals and G0W0 levels, in PySCF (25 atoms): 439 s on 16 vCPUs (AMD EPYC)."]}